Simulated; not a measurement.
{"formula": "Co2Sn3Se3", "space_group": "R-3", "property": "relaxed structure and formation energy", "method": {"name": "r²SCAN", "program": "dft", "known_error": "On compounds other than oxides and halides in our tests, it missed measured formation enthalpies by 0.06 eV per atom and volumes by 1.6% on average. Its competing phases and elements may have used any of our builds. Put on one zero, their energies agreed within 0.13 meV per atom in nine of ten, but about one magnetic run in fifty ended in another state."}, "notes": ["A learned potential took the relaxation's first steps, and DFT finished it. No distortion of lower symmetry was looked for, except any that an order of spins or orbitals brings, so the crystal may be unstable against one.", "The values with spin–orbit coupling rest on a further run, with no atom moved. All the others leave it out.", "The hull is built from a list of measured and predicted phases of these elements, in the same method. Most of those were relaxed by a learned potential and then loosely by DFT, which in a few left the potential's cell as it was.", "In our tests the cohesive energies of 22 transition metals missed by 0.4 eV per atom on average, and a compound carries its elements' errors in proportion.", "A label such as Co1 counts that element's sites, in the structure's order.", "Our list of phases has no other structure of this formula, so none was compared."], "caution": "Some of these results are doubtful; see the notes after them.", "values": {"formation_energy_eV_per_atom": -0.346, "energy_above_hull_meV_per_atom": 0, "cohesive_energy_eV_per_atom": 3.7, "band_gap_eV": 0.65, "gap_is_direct": true, "least_direct_gap_eV": 0.65, "density_g_per_cm3": 7.11, "volume_Å3_per_atom": 20.76, "magnetic_order": "none", "formation_energy_with_spin_orbit_eV_per_atom": -0.343, "band_gap_with_spin_orbit_eV": 0.65, "least_direct_gap_with_spin_orbit_eV": 0.65, "dimensions_of_bonding": 3, "is_polar": false, "nearest_neighbours_Å": {"Co–Se": 2.38, "Co–Sn": 2.48}, "neighbours": {"Co1": "3 Se at 2.39 Å and 3 Sn at 2.50 Å", "Co2": "3 Se (1 at 2.38 and 2 at 2.41 Å) and 3 Sn (1 at 2.48, 1 at 2.50 and 1 at 2.52 Å)", "Sn1": "2 Co at 2.50 Å and 4 Se (2 at 2.71 to 2.90 and 2 at 3.29 to 3.37 Å) [SnSe₄, all to one side, with angles of 64 to 154°; 2 more Se at 3.53 to 3.58 Å]", "Sn2": "2 Co at 2.48 and 2.52 Å and 4 Se (2 at 2.71 to 2.90 and 2 at 3.30 to 3.37 Å) [SnSe₄, all to one side, with angles of 64 to 155°; 2 more Se at 3.56 to 3.61 Å]", "Se1": "2 Co at 2.39 and 2.41 Å (124° apart) and 4 Sn (2 at 2.71 to 2.90 and 2 at 3.29 to 3.37 Å)", "Se2": "2 Co at 2.38 and 2.41 Å (124° apart) and 4 Sn (2 at 2.71 to 2.90 and 2 at 3.30 to 3.37 Å)"}, "shortest_distances_of_other_pairs_Å": {"Sn–Sn": 3.35}, "lowest_mixture_of_other_formulas": [{"formula": "SnSe", "space_group": "Pnma", "share_of_atoms": 0.75, "formation_energy_eV_per_atom": -0.455, "structure_is_from": "the Materials Project"}, {"formula": "Co", "share_of_atoms": 0.25}], "energy_above_that_mixture_meV_per_atom": -4}, "structure": {"cell": {"a": 12.355, "c": 15.078}, "sites": [["Co", "6c", 0, 0, 0.243], ["Co", "18f", 0.0005, 0.4973, 0.7583], ["Sn", "18f", 0.0044, 0.838, 0.3396], ["Sn", "18f", 0.057, 0.2705, 0.9429], ["Se", "18f", 0.0116, 0.8372, 0.834], ["Se", "18f", 0.0553, 0.4496, 0.1043]], "relaxed_in": "r²SCAN", "before_relaxation": {"source": "a calculated one from the Materials Project", "space_group": "R-3", "cell": {"a": 12.353, "c": 15.083}, "sites": [["Co", "6c", 0, 0, 0.2427], ["Co", "18f", 0.0004, 0.4971, 0.7584], ["Sn", "18f", 0.0045, 0.8379, 0.3393], ["Sn", "18f", 0.0571, 0.2707, 0.9428], ["Se", "18f", 0.0116, 0.837, 0.834], ["Se", "18f", 0.0553, 0.4497, 0.1044]]}}, "notes_on_the_results": {"notes": ["With a gap as narrow as this crystal's, r²SCAN can put the wrong valley lowest, as it does in Ge.", "Through its 3 Se, Co1 shares edges with 3 Sn, and corners with 3 Co (Co–Se–Co 124°) and 6 Sn. Through its 3 Se, Co2 shares edges with 2 Sn, and corners with 3 Co (Co–Se–Co 124°) and 8 Sn. Through its 4 Se, Sn1 shares edges with 2 Co and 3 Sn, and corners with 4 Co and 6 Sn (Sn–Se–Sn 64 to 154°). Through its 4 Se, Sn2 shares edges with 1 Co and 3 Sn, and corners with 6 Co and 6 Sn (Sn–Se–Sn 65 to 154°).", "The formation energy is relative to ferromagnetic fcc Co (lower in r²SCAN than its usual form), grey Sn and trigonal Se.", "The relaxed crystal is itself among the listed phases, one from the Materials Project, and the Materials Project or the COD lists a sample in its space group.", "No moments survive from a start with parallel spins.", "The band gap is direct, at Γ.", "At its size, the gap in r²SCAN is typically 20 to 40% too narrow, by our tests, and can be under half the real one."]}, "run_times": {"relaxation_and_ground_state": ["The learned potential PET-OMat, first guess at the structure, which DFT may not use (32 atoms): 6 s on 4 vCPUs (Intel Xeon).", "r²SCAN single point, 3 runs (32 atoms): from 22 s (3×3×3 k-mesh, spin-polarised) to 30 s (128 k-points) on 16 vCPUs (AMD EPYC), summing to 75 s.", "r²SCAN single point (32 atoms, 3×3×3 k-mesh): 41 s on 4 vCPUs (AMD EPYC).", "r²SCAN relaxation (32 atoms, 32 k-points, 5 steps): 22 s on 16 vCPUs (AMD EPYC).", "r²SCAN single point with band energies, 3 runs (32 atoms, 32 k-points): from 12 s (bands at 3 k-points) to 41 s (bands at 55 k-points) on 16 vCPUs (AMD EPYC), summing to 73 s.", "r²SCAN+SOC single point with band energies (32 atoms, 3×3×3 k-mesh, bands at 9 k-points): 64 s on 16 vCPUs (AMD EPYC).", "Together these used 66 vCPU-minutes."]}}